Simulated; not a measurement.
{"formula": "LaNi3Zn9", "space_group": "C2/m", "property": "relaxed structure and formation energy", "method": {"name": "r²SCAN", "program": "dft", "known_error": "On alloys and other crystals with few anions or none in our tests, it missed measured formation enthalpies by 0.05 eV per atom and volumes by 1.5% on average. Its competing phases and elements may have used any of our builds. Put on one zero, their energies agreed within 0.13 meV per atom in nine of ten, but about one magnetic run in fifty ended in another state."}, "notes": ["A learned potential took the relaxation's first steps, and DFT finished it. No distortion of lower symmetry was looked for, except any that an order of spins or orbitals brings, so the crystal may be unstable against one.", "The hull is built from a list of measured and predicted phases of these elements, in the same method. Most of those were relaxed by a learned potential and then loosely by DFT, which in a few left the potential's cell as it was.", "In our tests the cohesive energies of 22 transition metals missed by 0.4 eV per atom on average, and a compound carries its elements' errors in proportion.", "The states at the Fermi level are averaged over about 0.1 eV.", "A label such as Ni1 counts that element's sites, in the structure's order.", "The formation energy is relative to double hcp La, ferromagnetic fcc Ni and hcp Zn.", "Our list of phases has no other structure of this formula, so none was compared."], "values": {"formation_energy_eV_per_atom": -0.263, "energy_above_hull_meV_per_atom": 47, "cohesive_energy_eV_per_atom": 2.66, "band_gap_eV": 0.0, "states_at_fermi_level_per_eV_per_atom": 0.46, "unenhanced_sommerfeld_coefficient_mJ_per_K2_per_mol_of_atoms": 1.08, "density_g_per_cm3": 7.9, "volume_Å3_per_atom": 14.61, "magnetic_order": "none", "dimensions_of_bonding": 3, "is_polar": false, "nearest_neighbours_Å": {"Ni–Ni": 2.47, "Ni–Zn": 2.47, "La–Zn": 3.07}, "neighbours": {"La": "14 Zn at 3.07 to 3.34 Å and 6 Ni (2 at 3.31 and 4 at 3.35 Å)", "Ni1": "10 Zn (2 at 2.47, 4 at 2.56 and 4 at 2.69 Å) and 2 La at 3.31 Å [icosahedron]", "Ni2": "2 Ni at 2.47 Å, 8 Zn at 2.47 to 2.63 Å and 2 La at 3.35 Å [icosahedron]", "Zn1": "2 Ni at 2.47 Å, 8 Zn (4 at 2.56 and 4 at 2.76 Å) and 2 La at 3.34 Å [icosahedron]", "Zn2": "3 Ni (1 at 2.47, 1 at 2.50 and 1 at 2.56 Å), 7 Zn at 2.56 to 2.93 Å and 2 La at 3.17 and 3.21 Å [distorted icosahedron]", "Zn3": "3 Ni (1 at 2.58, 1 at 2.63 and 1 at 2.69 Å), 10 Zn at 2.62 to 3.27 Å and 1 La at 3.07 Å"}, "lowest_mixture_of_other_formulas": [{"formula": "LaNi2Zn9", "space_group": "I4_1/amd", "share_of_atoms": 0.808, "formation_energy_eV_per_atom": -0.315, "structure_is_from": "Alexandria"}, {"formula": "NiZn", "space_group": "P4/mmm", "share_of_atoms": 0.135, "formation_energy_eV_per_atom": -0.254, "structure_is_from": "the Materials Project"}, {"formula": "LaNi3Zn2", "space_group": "P6/mmm", "share_of_atoms": 0.058, "formation_energy_eV_per_atom": -0.365, "structure_is_by_analogy": true}], "energy_above_that_mixture_meV_per_atom": 47}, "structure": {"cell": {"a": 4.934, "b": 12.463, "c": 6.627, "beta": 111.29}, "sites": [["La", "2a", 0, 0, 0], ["Ni", "2c", 0, 0, 0.5], ["Ni", "4e", 0.25, 0.25, 0], ["Zn", "2d", 0, 0.5, 0.5], ["Zn", "8j", 0.1142, 0.3823, 0.225], ["Zn", "8j", 0.1575, 0.1783, 0.3423]], "relaxed_in": "r²SCAN", "before_relaxation": {"source": "a calculated one from the Alexandria database", "space_group": "C2/m", "cell": {"a": 5.012, "b": 12.634, "c": 6.716, "beta": 111.73}, "sites": [["La", "2a", 0, 0, 0], ["Ni", "2c", 0, 0, 0.5], ["Ni", "4e", 0.25, 0.25, 0], ["Zn", "2d", 0, 0.5, 0.5], ["Zn", "8j", 0.1141, 0.3836, 0.2228], ["Zn", "8j", 0.1589, 0.1776, 0.341]]}}, "notes_on_the_results": {"notes": ["The relaxed crystal is itself among the listed phases, one from Alexandria.", "No lower state came from starting with parallel or opposed spins."]}, "run_times": {"relaxation_and_ground_state": ["The learned potential PET-OMat, first guess at the structure, which DFT may not use (13 atoms): 7 s on 4 vCPUs (AMD EPYC).", "r²SCAN single point, 2 runs (13 atoms): 14 s (192 k-points, light settings) and 27 s (48 k-points, spin-polarised) on 4 vCPUs (AMD EPYC).", "r²SCAN single point, 9 runs: from 11 s (13 atoms, 192 k-points, spin-polarised, light settings) to 36 s (26 atoms, 96 k-points, spin-polarised, light settings) on 16 vCPUs (AMD EPYC), summing to 2.6 min.", "r²SCAN relaxation (13 atoms, 240 k-points, 6 steps): 15 s on 16 vCPUs (AMD EPYC).", "r²SCAN single point with band energies (13 atoms, 240 k-points, bands at 338 k-points): 18 s on 16 vCPUs (AMD EPYC).", "Together these used 54 vCPU-minutes."]}}